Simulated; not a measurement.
{"formula": "BiSiTe3", "space_group": "R-3", "property": "phonon spectrum", "method": {"name": "harmonic phonons by finite displacements in r²SCAN+rVV10", "program": "The DFT code for the forces and phonopy 4.13 for the interpolation, with our own scripts for the force constants and sums", "known_error": "In our tests of r²SCAN on insulators without moments, the highest optical frequency at Γ, without any longitudinal shift, was typically 1.3% from the measured one (91 crystals) and the entropy at 298 K 1.2% (62), with nine in ten within about 6 and 4%, but one soft polar mode was 30% too low."}, "notes": ["The force constants are from frozen waves at 4 distinct wavevectors, on a superlattice that is at least 14 Å across.", "The LO–TO splitting is from Born charges and ε∞ found by perturbation theory with r²SCAN.", "The sums over the modes are given whether or not the crystal survives to each temperature, and leave out anharmonicity and thermal expansion.", "An instability between the calculated wavevectors could be missed, as could a weak one to a uniform strain.", "The Debye temperature is that of a Debye spectrum with the same mean frequency, and can lie far from the usual one, which rests on the sound waves.", "The dispersion's lines are in the reciprocal axes of the conventional cell, and run from Γ up to the wave that doubles the primitive cell. A point with * is interpolated, which is least sure for the lowest branches, and can make a real mode imaginary. At ζ = 0 the longitudinal modes have their shift for that direction.", "Wavevectors q are in the reciprocal axes of the conventional cell.", "The vibrations are calculated without spin–orbit coupling, which can shift them with such heavy atoms.", "The remaining notes are on the crystal's structure and ground state.", "The ground state's two gaps alone don't show whether spin–orbit coupling has inverted the bands.", "Without spin–orbit coupling, the gap in r²SCAN+rVV10 of a compound of Pb, Bi or Po can be far wider than the real one, as it is in PbTe and Bi₂Te₃.", "With spin–orbit coupling a gap in r²SCAN+rVV10 is usually too narrow, unless the bands are inverted, so it needn't be nearer the real one than the gap without."], "values": {"has_imaginary_modes": false, "highest_frequency_cm-1": 496, "optical_frequencies_at_gamma_cm-1": [31, 64, 64, 72, 72, 74, 76, 81, 81, 82, 82, 90, 100, 100, 104, 104, 106, 106, 111, 139, 139, 239, 341, 341, 345, 345, 495], "frequencies_at_zone_boundary_cm-1": {"q = (0, 0, 3/2)": [17, 17, 28, 30, 62, 62, 71, 71, 71, 76, 80, 80, 86, 86, 92, 94, 94, 106, 106, 106, 106, 107, 140, 144, 239, 342, 342, 345, 345, 496], "q = (0, 1/2, 1)": [29, 33, 40, 45, 47, 56, 61, 62, 68, 74, 80, 85, 90, 93, 98, 98, 99, 105, 106, 108, 114, 119, 119, 139, 242, 343, 345, 351, 353, 496], "q = (1/2, 0, 1/2)": [29, 30, 40, 43, 44, 58, 58, 64, 71, 76, 77, 87, 91, 94, 98, 98, 99, 104, 106, 107, 114, 117, 121, 139, 242, 344, 345, 352, 356, 496]}, "dispersion_cm-1": {"(ζ, 0, 0)": {"ζ = 0": [0, 0, 0, 31, 64, 64, 72, 73, 74, 76, 81, 82, 82, 90, 100, 100, 101, 104, 105, 105, 111, 117, 139, 139, 239, 341, 341, 345, 354, 495], "ζ = 3/4*": [20, 28, 33, 39, 55, 55, 64, 68, 72, 79, 80, 82, 89, 91, 95, 100, 101, 103, 105, 106, 110, 110, 133, 139, 240, 343, 344, 349, 350, 496], "ζ = 3/2": [29, 33, 40, 45, 47, 56, 61, 62, 68, 74, 80, 85, 90, 93, 98, 98, 99, 105, 106, 108, 114, 119, 119, 139, 242, 343, 345, 351, 353, 496]}, "(ζ, ζ, 0)": {"ζ = 0": [0, 0, 0, 31, 64, 64, 72, 73, 74, 76, 81, 82, 82, 90, 100, 100, 101, 104, 105, 105, 111, 117, 139, 139, 239, 341, 341, 345, 354, 495], "ζ = 1/3*": [31, 35, 37, 46, 48, 54, 64, 66, 71, 74, 79, 81, 89, 90, 91, 99, 99, 105, 107, 111, 115, 117, 122, 139, 242, 347, 348, 350, 351, 496], "ζ = 1/2": [29, 33, 40, 45, 47, 56, 61, 62, 68, 74, 80, 85, 90, 93, 98, 98, 99, 105, 106, 108, 114, 119, 119, 139, 242, 343, 345, 351, 353, 496]}, "(0, 0, ζ)": {"ζ = 0": [0, 0, 0, 31, 64, 64, 72, 72, 74, 78, 81, 81, 82, 82, 90, 100, 100, 104, 104, 105, 105, 111, 139, 143, 239, 341, 341, 345, 345, 495], "ζ = 3/4*": [12, 12, 20, 30, 63, 63, 71, 71, 72, 77, 80, 80, 84, 84, 91, 97, 97, 104, 104, 107, 107, 109, 140, 143, 239, 342, 342, 345, 345, 496], "ζ = 3/2": [17, 17, 28, 30, 62, 62, 71, 71, 71, 76, 80, 80, 86, 86, 92, 94, 94, 106, 106, 106, 106, 107, 140, 144, 239, 342, 342, 345, 345, 496]}}, "density_of_states": {"bin_width_cm-1": 25, "percent_of_modes": [2, 13, 16, 24, 21, 5, 0, 0, 0, 3, 0, 0, 0, 9, 4, 0, 0, 0, 0, 3]}, "mean_frequency_cm-1": 136, "mean_frequency_by_element_cm-1": {"Bi": 70, "Si": 326, "Te": 95}, "debye_temperature_of_the_mean_frequency_K": 261, "widest_gap_cm-1": 139, "branch_groups": [{"branches": 24, "range_cm-1": [0, 144], "kinetic_energy_percent": {"Te": 72, "Bi": 25}}, {"branches": 1, "range_cm-1": [239, 242], "kinetic_energy_percent": {"Si": 74, "Te": 25}}, {"branches": 4, "range_cm-1": [341, 356], "kinetic_energy_percent": {"Si": 89, "Te": 11}}, {"branches": 1, "range_cm-1": [495, 496], "kinetic_energy_percent": {"Si": 99}}], "zero_point_energy_meV_per_atom": 25.3, "vibrational_free_energy_meV_per_atom": {"50 K": 24, "100 K": 16, "200 K": -13, "298 K": -53, "600 K": -219, "1000 K": -498}, "vibrational_entropy_J_per_K_mol_atoms": {"50 K": 9.1, "100 K": 20.1, "200 K": 34.4, "298 K": 43.6, "600 K": 60.5, "1000 K": 73.1}, "isochoric_heat_capacity_J_per_K_mol_atoms": {"50 K": 12.8, "100 K": 18.5, "200 K": 22.3, "298 K": 23.6, "600 K": 24.6, "1000 K": 24.8}, "isochoric_specific_heat_at_298_K_J_per_g_K": 0.19, "mean_on_site_force_constant_N_per_m": {"Bi": 76, "Si": 199, "Te": 89}, "rms_displacement_along_one_axis_at_298_K_Å": {"Bi": 0.14, "Si": 0.125, "Te": 0.133}, "rms_displacement_along_one_axis_at_0_K_Å": {"Bi": 0.039, "Si": 0.052, "Te": 0.043}, "rms_displacement_by_axis_at_298_K_Å": {"Bi": {"c": 0.173, "perpendicular to c": 0.12}, "Si": {"c": 0.143, "perpendicular to c": 0.114}, "Te": {"c": 0.149, "perpendicular to c": 0.124}}}, "structure": {"cell": {"a": 7.302, "c": 21.84}, "sites": [["Bi", "6c", 0, 0, 0.1671], ["Si", "6c", 0, 0, 0.4471], ["Te", "18f", 0.002, 0.3272, 0.591]], "relaxed_in": "r²SCAN+rVV10", "starting_structure": "a calculated one from the Open Quantum Materials Database"}, "ground_state": {"method": "r²SCAN+rVV10", "program": "dft", "energy_above_hull_meV_per_atom": 0, "magnetic_order": "none"}, "notes_on_the_results": {"notes": ["The optical frequencies at Γ are without the shift of the longitudinal modes, which takes none above the highest.", "The zone's boundary is listed only where a wave doubles the cell. The softest mode there has 55% of its kinetic energy on Te and 41% on Bi, and moves the atoms mostly perpendicular to c. Bi moves furthest."]}, "run_times": {"this_property": ["r²SCAN+rVV10 single point (10 atoms, 128 k-points): 17 s on 4 vCPUs (AMD EPYC).", "r²SCAN+rVV10 single point, 47 runs: from 17 s (10 atoms, 128 k-points) to 62 s (20 atoms, 64 k-points) on 16 vCPUs (AMD EPYC), summing to 29 min.", "r²SCAN DFPT permittivity and Born charges with their ground state (10 atoms, 81 k-points, further k-points of its own for the field's response): 1.7 min on 16 vCPUs (AMD EPYC).", "phonopy, phonon spectrum and thermal properties from given force constants (10 atoms): 4 s on 4 vCPUs (AMD EPYC).", "phonopy, phonon density of states from given force constants (10 atoms): 2 s on 4 vCPUs (AMD EPYC).", "phonopy, phonon dispersion from given force constants (10 atoms): 2 s on 4 vCPUs (AMD EPYC).", "Together these used 8.1 vCPU-hours."]}}